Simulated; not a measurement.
{"material": "amorphous SiO₂/largely crystalline HfO₂ with an oxide layer of 75% Na and 25% In", "family": "dipole layers between amorphous silica and largely crystalline hafnia", "design": {"dopant": "In", "codopant": "Na", "share": 75}, "added_cations_1e14_per_cm2": {"In": 1.81, "Na": 5.44}, "method": "Learned potentials made this structure. NEP89 quenched the two films, and PET-MAD relaxed them, and then, with every mass set to 25 u, melted the middle of the stack at 5000 K, held it at 3200 K for 4.5 ps, cooled it to 1400 K in 9 ps and then to 100 K, and relaxed it. r²SCAN at 500 eV (PAW, Γ point, dipole correction) then relaxed it for up to 12 steps, towards 0.12 eV/Å. Atoms tagged 0 stayed where the potentials put them, and those tagged 2 moved as one body. The undoped stacks' and crystalline oxides' values were calculated beforehand in the DFT code, with the same PAW files. A threshold shift is the vacuum step of a blank, which is the same stack with a layer of HfO₂, less this stack's.", "check_against_measurements": "This method missed its check: for six elements, differences between mean shifts were 0.32 V off, where 0.25 was allowed and predicting no change gives 0.44. That supports a large change's direction, and not its size. The other quantities are unchecked. No measured shift was compared for In. No measured shift was compared for Na.", "limits": "There is no silicon channel, gate metal or fixed charge, and the layer was put at the interface by hand. The potentials have no explicit long-range electrostatics. PET-MAD's energies favour large dipoles more than r²SCAN's do, so it probably exaggerates differences between layers. The slab's free faces can set its gap. The melt's height is fixed by an assumed volume for each oxide, which the added thickness mostly repeats.", "note": "This is one small glass. Its step scatters from glass to glass by 0.6 to 1.2 V, depending on the layer, so only the mean of many is a prediction. A state's shares are as the DFT code divides it among the atoms, and another division would give other shares.", "zero_of_the_shifts": "The blank only adds HfO₂ to HfO₂, which should shift nothing, yet its vacuum step lies 0.26 ± 0.05 V from that of the stack with no layer, for an unknown cause. So the zero of these shifts is unsure by about that much, and those from the blank were mostly more negative than the measured ones.", "threshold_shift_of_all_cells_V": {"mean": -1.382, "standard_error": 0.087, "cells": 126, "mean_from_the_stack_with_no_layer": -1.115}, "r2SCAN": {"vacuum_step_hafnia_less_silica_eV": -0.719, "slab_gap_eV": 3.92, "highest_filled_state_shares": {"Si": 0.04, "O": 0.93, "Hf": 0.0, "In": 0.0, "Na": 0.02}, "lowest_empty_state_shares": {"Si": 0.07, "O": 0.56, "Hf": 0.06, "In": 0.23, "Na": 0.09}, "threshold_shift_V": -0.809, "largest_force_left_eV_per_angstrom": 0.086, "dopants": {"In": {"effective_coordination_number": 4.23, "oxygen_bond_angstrom": 2.07, "share_of_its_oxygens_on_Si": 0.89, "share_of_its_oxygens_on_Hf": 0.22}, "Na": {"effective_coordination_number": 3.72, "oxygen_bond_angstrom": 2.384, "share_of_its_oxygens_on_Si": 0.78, "share_of_its_oxygens_on_Hf": 0.28}}, "Si_O_Si_bridges": 41, "oxygens_on_one_Si": 14, "O_O_bonds": 0}, "structure_from_the_learned_potentials": {"cell_angstrom": [10.5, 10.5, 28.0], "elements": "Si O O O O O O O O O Si O Si O O Si Si Si O O O O Si O O O O O Si O O Si O O O Si Si O O O O O O O O Si O Si O O Si Si Si O Si Si Si Si O O Si O O Si O O O Si O O Si O O O Hf Hf Hf O O Hf Hf O O O O Hf O O O Hf O O Hf O O O Hf O O Hf Hf Hf O Hf O O O O Hf O Hf O O O Hf Hf O O O O Hf O Hf O Hf O O O O Hf O O O O O O O Hf O O O O Hf Hf O O In In Na Na O Na O O Na O Na Na", "tags": "10111111100010110000100100100100111111000100100010111111100011001100011121121111111122221112121212122121122122222111212221212212122211211121122211111111111111", "positions_angstrom": [[3.671, 4.936, 11.774], [1.604, 3.578, 8.413], [8.692, 1.568, 9.699], [0.583, 2.876, 10.75], [4.796, 4.104, 12.576], [5.036, 9.537, 10.448], [8.255, 9.496, 13.969], [4.448, 5.959, 10.695], [6.1, 8.841, 12.662], [5.848, 6.997, 8.776], [1.526, 3.075, 6.88], [8.261, 9.441, 5.148], [8.424, 1.578, 11.327], [1.726, 1.472, 6.814], [0.149, 8.434, 9.818], [4.919, 9.83, 12.049], [8.939, 3.014, 5.795], [4.393, 4.19, 6.822], [9.164, 0.213, 7.272], [5.529, 4.785, 5.763], [4.95, 0.82, 12.576], [5.599, 0.946, 5.977], [9.341, 0.075, 5.654], [0.561, 0.52, 9.691], [7.541, 5.536, 7.333], [2.897, 3.779, 6.216], [2.864, 3.982, 10.722], [0.413, 10.182, 5.392], [8.28, 0.438, 8.592], [3.521, 9.164, 12.613], [4.138, 5.215, 8.055], [7.196, 8.347, 5.781], [0.612, 5.408, 10.194], [8.596, 8.342, 11.643], [8.296, 9.532, 9.379], [0.731, 1.33, 11.099], [1.144, 9.595, 9.224], [5.808, 2.976, 15.369], [1.435, 9.415, 7.632], [3.192, 10.084, 5.744], [8.231, 4.339, 5.091], [9.886, 1.01, 12.016], [5.116, 2.912, 7.518], [6.744, 0.899, 8.307], [8.46, 6.891, 9.487], [7.1, 5.345, 5.773], [7.702, 2.66, 6.818], [7.386, 6.855, 8.277], [7.49, 0.299, 11.73], [7.171, 6.848, 5.093], [1.419, 4.082, 9.976], [4.432, 6.359, 9.143], [2.226, 10.093, 12.978], [8.115, 3.001, 11.873], [3.989, 9.23, 9.26], [9.042, 8.311, 10.087], [7.644, 9.38, 12.503], [1.708, 10.411, 6.376], [7.702, 8.119, 7.31], [9.097, 1.572, 5.003], [6.481, 4.508, 15.517], [2.844, 5.826, 12.814], [4.488, 10.1, 7.973], [6.295, 1.896, 7.115], [2.583, 9.666, 9.93], [2.02, 0.927, 12.003], [5.653, 8.899, 5.798], [4.717, 10.113, 6.364], [10.487, 3.394, 6.306], [3.554, 7.698, 8.886], [1.871, 1.514, 15.294], [4.167, 0.677, 17.253], [4.752, 5.952, 22.997], [1.221, 5.889, 19.408], [5.167, 6.079, 17.593], [6.19, 9.455, 21.47], [10.487, 2.5, 17.668], [7.785, 4.953, 14.776], [0.886, 9.24, 12.859], [8.003, 0.661, 18.868], [2.645, 7.759, 18.856], [1.698, 1.321, 16.951], [6.452, 2.551, 19.226], [6.436, 5.948, 19.273], [2.31, 5.954, 22.946], [0.94, 2.454, 21.465], [10.002, 9.454, 22.997], [5.076, 0.705, 21.179], [4.151, 4.207, 17.398], [5.261, 2.42, 17.552], [4.05, 7.818, 17.294], [10.324, 7.704, 21.182], [5.281, 9.487, 17.758], [5.077, 7.703, 21.183], [3.707, 6.013, 19.065], [10.326, 4.205, 21.181], [10.401, 9.172, 17.538], [2.31, 2.455, 22.938], [1.258, 7.505, 17.44], [8.856, 4.203, 22.574], [6.193, 2.454, 21.475], [7.895, 4.185, 18.878], [10.002, 5.954, 22.996], [7.84, 7.623, 18.873], [3.781, 9.52, 19.143], [5.076, 4.203, 21.182], [2.351, 0.702, 20.983], [8.936, 9.327, 19.048], [0.941, 5.955, 21.471], [2.31, 9.458, 22.943], [3.604, 4.202, 22.571], [7.561, 2.457, 22.953], [7.604, 4.2, 20.99], [6.642, 0.649, 17.401], [2.695, 4.206, 18.858], [10.491, 5.867, 17.832], [7.603, 0.71, 20.99], [1.217, 2.416, 19.284], [7.603, 7.704, 20.989], [4.751, 9.453, 22.994], [3.604, 0.702, 22.568], [9.35, 4.18, 17.334], [6.19, 5.953, 21.472], [6.68, 4.352, 17.213], [3.605, 7.702, 22.572], [7.56, 9.458, 22.943], [6.461, 9.416, 19.37], [2.354, 4.206, 20.984], [1.264, 9.577, 19.117], [8.855, 7.704, 22.573], [10.004, 2.453, 22.994], [10.324, 0.704, 21.179], [0.305, 1.815, 14.865], [6.545, 7.785, 17.31], [4.751, 2.452, 22.997], [3.779, 2.417, 19.067], [9.227, 7.448, 17.284], [2.673, 0.744, 18.777], [7.561, 5.955, 22.945], [9.003, 2.474, 19.146], [9.004, 5.892, 19.241], [2.353, 7.704, 20.988], [0.941, 9.454, 21.469], [8.856, 0.704, 22.573], [2.921, 2.672, 14.905], [2.426, 0.183, 14.497], [10.09, 10.408, 14.078], [4.616, 2.449, 13.685], [1.303, 7.085, 11.674], [9.009, 4.529, 10.405], [9.592, 0.689, 17.51], [9.148, 3.543, 13.777], [1.348, 4.287, 17.335], [5.332, 5.706, 15.522], [8.039, 7.356, 15.281], [0.119, 9.378, 15.692], [2.958, 4.906, 15.117], [4.649, 7.065, 13.541]]}, "structure_after_r2SCAN": {"cell_angstrom": [10.5, 10.5, 28.0], "elements": "Si O O O O O O O O O Si O Si O O Si Si Si O O O O Si O O O O O Si O O Si O O O Si Si O O O O O O O O Si O Si O O Si Si Si O Si Si Si Si O O Si O O Si O O O Si O O Si O O O Hf Hf Hf O O Hf Hf O O O O Hf O O O Hf O O Hf O O O Hf O O Hf Hf Hf O Hf O O O O Hf O Hf O O O Hf Hf O O O O Hf O Hf O Hf O O O O Hf O O O O O O O Hf O O O O Hf Hf O O In In Na Na O Na O O Na O Na Na", "tags": "10111111100010110000100100100100111111000100100010111111100011001100011121121111111122221112121212122121122122222111212221212212122211211121122211111111111111", "positions_angstrom": [[3.736, 4.892, 11.7], [1.604, 3.578, 8.413], [8.718, 1.558, 9.698], [0.627, 2.866, 10.755], [4.992, 4.089, 12.314], [5.133, 9.392, 10.356], [8.379, 9.478, 13.956], [4.361, 6.04, 10.659], [6.214, 8.773, 12.621], [5.848, 6.997, 8.776], [1.526, 3.075, 6.88], [8.261, 9.441, 5.148], [8.496, 1.553, 11.327], [1.726, 1.472, 6.814], [0.178, 8.402, 9.772], [5.03, 9.712, 11.946], [8.939, 3.014, 5.795], [4.393, 4.19, 6.822], [9.164, 0.213, 7.272], [5.529, 4.785, 5.763], [5.032, 0.715, 12.414], [5.599, 0.946, 5.977], [9.341, 0.075, 5.654], [0.604, 0.507, 9.661], [7.541, 5.536, 7.333], [2.897, 3.779, 6.216], [2.914, 3.945, 10.659], [0.413, 10.182, 5.392], [8.28, 0.438, 8.592], [3.628, 9.037, 12.463], [4.138, 5.215, 8.055], [7.196, 8.347, 5.781], [0.654, 5.402, 10.239], [8.687, 8.312, 11.63], [8.323, 9.525, 9.374], [0.813, 1.316, 11.057], [1.176, 9.571, 9.22], [6.158, 2.917, 15.05], [1.435, 9.415, 7.632], [3.192, 10.084, 5.744], [8.231, 4.339, 5.091], [9.978, 1.001, 11.995], [5.116, 2.912, 7.518], [6.744, 0.899, 8.307], [8.47, 6.883, 9.478], [7.1, 5.345, 5.773], [7.702, 2.66, 6.818], [7.386, 6.855, 8.277], [7.591, 0.26, 11.731], [7.171, 6.848, 5.093], [1.445, 4.072, 9.974], [4.414, 6.383, 9.1], [2.356, 10.012, 12.791], [8.168, 2.947, 11.931], [4.01, 9.19, 9.22], [9.08, 8.297, 10.061], [7.747, 9.345, 12.5], [1.708, 10.411, 6.376], [7.702, 8.119, 7.31], [9.097, 1.572, 5.003], [6.817, 4.454, 15.192], [2.935, 5.674, 12.835], [4.488, 10.1, 7.973], [6.295, 1.896, 7.115], [2.62, 9.615, 9.927], [2.134, 0.903, 11.893], [5.653, 8.899, 5.798], [4.717, 10.113, 6.364], [10.487, 3.394, 6.306], [3.544, 7.697, 8.757], [2.161, 1.433, 15.059], [4.529, 0.6, 16.926], [5.135, 5.874, 22.661], [1.593, 5.791, 19.068], [5.527, 6.003, 17.281], [6.573, 9.378, 21.134], [10.834, 2.41, 17.335], [8.117, 4.912, 14.448], [0.996, 9.201, 12.638], [8.362, 0.583, 18.533], [3.023, 7.684, 18.524], [2.045, 1.206, 16.699], [6.829, 2.479, 18.885], [6.812, 5.866, 18.943], [2.693, 5.876, 22.61], [1.323, 2.377, 21.129], [10.385, 9.376, 22.661], [5.459, 0.627, 20.843], [4.507, 4.124, 17.078], [5.616, 2.333, 17.234], [4.41, 7.742, 16.961], [10.708, 7.627, 20.846], [5.65, 9.41, 17.421], [5.46, 7.626, 20.847], [4.075, 5.936, 18.736], [10.709, 4.127, 20.845], [10.766, 9.078, 17.255], [2.693, 2.377, 22.602], [1.624, 7.422, 17.125], [9.239, 4.125, 22.238], [6.576, 2.376, 21.139], [8.264, 4.109, 18.542], [10.385, 5.876, 22.66], [8.208, 7.541, 18.543], [4.171, 9.435, 18.818], [5.459, 4.125, 20.846], [2.734, 0.624, 20.647], [9.304, 9.247, 18.737], [1.324, 5.877, 21.135], [2.693, 9.38, 22.607], [3.987, 4.124, 22.235], [7.944, 2.379, 22.617], [7.987, 4.122, 20.654], [7.008, 0.582, 17.06], [3.05, 4.12, 18.528], [10.854, 5.784, 17.505], [7.986, 0.632, 20.654], [1.587, 2.357, 18.953], [7.986, 7.626, 20.653], [5.134, 9.376, 22.658], [3.987, 0.625, 22.232], [9.704, 4.099, 16.989], [6.573, 5.875, 21.136], [7.04, 4.304, 16.876], [3.988, 7.625, 22.236], [7.944, 9.38, 22.607], [6.835, 9.346, 19.026], [2.737, 4.128, 20.648], [1.648, 9.489, 18.81], [9.238, 7.626, 22.237], [10.387, 2.375, 22.658], [10.708, 0.626, 20.843], [0.572, 1.79, 14.741], [6.909, 7.699, 16.982], [5.134, 2.374, 22.661], [4.157, 2.336, 18.747], [9.588, 7.365, 16.971], [3.057, 0.661, 18.477], [7.944, 5.877, 22.609], [9.372, 2.397, 18.808], [9.38, 5.807, 18.915], [2.736, 7.626, 20.652], [1.324, 9.376, 21.133], [9.239, 0.626, 22.237], [3.22, 2.565, 14.649], [2.624, 0.072, 14.297], [10.247, 10.37, 13.945], [4.906, 2.429, 13.424], [1.434, 7.039, 11.68], [9.016, 4.623, 10.604], [9.934, 0.593, 17.182], [9.519, 3.402, 13.723], [1.715, 4.21, 16.981], [5.663, 5.636, 15.207], [8.325, 7.253, 15.032], [0.449, 9.253, 15.401], [3.155, 4.768, 15.018], [4.798, 6.956, 13.459]]}, "run_times": ["melt and quench of 2 cells with the learned potential PET-MAD, 64 runs (158 atoms): 2,750 to 7,012 s each on 4 vCPUs (AMD EPYC, Intel Xeon).", "r²SCAN relaxation, 126 runs (158 atoms): 117 to 786 s each on 16 vCPUs (AMD EPYC, Intel Xeon).", "HSE06 single point, 4 runs (158 atoms): 365 to 646 s each on 16 vCPUs (AMD EPYC)."]}